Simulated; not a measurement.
{"material": "amorphous Nb₅₉Ti₂₄Ta₁₁Ba₆ oxide", "family": "optical oxide films and glasses", "design": {"base": "Nb", "second": "Ti", "second_percent": 24, "third": "Ta", "third_percent": 11, "fourth": "Ba", "fourth_percent": 6}, "nominal_atomic_percent": {"Ba": 1.82, "Nb": 17.93, "O": 69.6, "Ta": 3.34, "Ti": 7.29}, "method": "One cell of this glass, which learned potentials quenched from the melt and DFT then relaxed. One cell's values scatter about the glass's. Springs kept the hot anions from pairing. So fast a quench leaves more disorder than a real glass has, and the composition may really crystallise or unmix. VASP then calculated the cells in r²SCAN+rVV10 at one k-point, without spin. A cell counts as relaxed if no force is over 0.15 eV/Å. A learned potential proposes how the ions follow a strain or a field, and directions in which it slides are pinned. That can leave one cell's modulus a fifth too high. The moduli are Voigt's averages, an upper bound. Neighbours are counted within 1.32 times the cation's usual distance to its three nearest anions, and their means are over the cations. The mean bond length averages each kind of bond's median. The formation energy is from the elements' crystals and molecules, whose runs had their own cutoff and k-meshes, with no correction. The electrons' responses are plain r²SCAN's. The spectrum is of independent electrons on a finer mesh, with the empty bands raised by HSE06's shift. Tauc's line is fitted where α is 30,000 to 200,000 per cm, and no gap is given where it ends well below the cells' lowest transitions. The index is at 633 nm, from ε∞ in a finite field, with that spectrum's dispersion.", "check_against_measurements": {"summary": "Against measurements on dense films and bulk glasses of oxides and oxynitrides, this method's mean error, and its root-mean-square error in a change, were: density 1% low and 5% (45 cases); Young's modulus 18% low and 21% (29 cases); index 1% high and 3% (34 cases); dielectric constant κ 3% low and 37% (76 cases); Tauc gap 13% low and 23% (31 cases, and 1 with no value). Over amorphous materials of all sorts, they were 1% high and 2% for 50 bond lengths, and 1% high and 13% for 53 coordination numbers. No formation energy or thermal conductivity was compared.", "properties": {"density": {"bar": "met", "least_change_taken_as_resolved": "12%"}, "Young's modulus": {"bar": "missed, with an error in a change of 21% (23% among films), against a bar of 11% and 64% for predicting no change", "least_change_taken_as_resolved": "26%"}, "refractive index": {"bar": "missed, with an error in a change of 4.1% among films, against a bar of 3.5% and 19% for predicting no change", "least_change_taken_as_resolved": "7%"}, "dielectric constant κ": {"bar": "missed, with an error in a change of 37% (45% among films), against a bar of 15% and 90% for predicting no change", "least_change_taken_as_resolved": "57%"}, "Tauc gap": {"bar": "missed, with an error in a change of 23%, against a bar of 9% and 39% for predicting no change", "least_change_taken_as_resolved": "26%"}, "mean bond length": {"bar": "missed, with an error in a change of 2.7% among films, against a bar of 2% and 22% for predicting no change", "least_change_taken_as_resolved": "4%"}, "mean coordination number": {"bar": "missed, with an error in a change of 13% (15% among films), against a bar of 10% and 69% for predicting no change", "least_change_taken_as_resolved": "17%"}}}, "atoms_in_the_cell": {"Ba": 1, "Nb": 18, "O": 70, "Ta": 4, "Ti": 7}, "density_g_per_cm3": 4.662, "mean_coordination": 5.533, "mean_bond_length_angstrom": 1.984, "formation_energy_ev_per_atom": -2.98, "static_dielectric_constant": 25.847, "refractive_index": 2.174, "tauc_gap_ev": 4.012, "electronic_dielectric_constant": 4.481, "hse06_gap_between_levels_at_gamma_ev": 4.138, "failures": ["It gave no elastic constants. They came out unstable, which this method's noise can cause."], "structure_from_the_learned_potential": {"cubic_cell_side_angstrom": 11.231, "positions_angstrom": {"Ba": [[5.083, 4.365, 2.478]], "Nb": [[6.373, 9.773, 5.519], [0.457, 8.188, 1.754], [0.331, 5.59, 3.729], [4.526, 4.823, 8.427], [0.159, 6.927, 10.1], [8.906, 3.131, 3.677], [7.966, 10.53, 11.033], [10.458, 3.785, 10.384], [10.491, 8.416, 4.983], [7.628, 6.32, 4.912], [1.458, 2.909, 5.864], [5.156, 11.196, 2.27], [3.664, 7.508, 1.018], [10.513, 9.98, 8.26], [3.138, 8.46, 3.976], [10.946, 1.014, 1.319], [5.076, 9.139, 9.15], [10.143, 0.651, 5.152]], "O": [[1.233, 3.35, 9.955], [10.399, 7.499, 3.202], [2.957, 3.045, 0.884], [6.21, 4.251, 8.988], [3.569, 8.582, 7.894], [5.151, 9.194, 2.337], [3.316, 5.691, 0.934], [5.748, 11.079, 4.297], [9.877, 1.484, 3.142], [1.545, 4.398, 4.345], [4.148, 8.403, 10.661], [0.238, 6.511, 5.449], [2.525, 8.752, 1.991], [3.972, 7.037, 3.126], [5.907, 2.448, 5.56], [0.528, 5.152, 0.162], [5.982, 6.408, 5.702], [1.147, 8.903, 4.076], [10.019, 0.18, 6.937], [8.238, 4.592, 5.021], [7.442, 0.912, 10.328], [5.451, 2.502, 10.829], [1.332, 6.501, 2.498], [5.996, 1.554, 8.173], [9.148, 10.374, 9.456], [10.959, 2.557, 5.347], [8.503, 1.863, 5.194], [6.736, 9.347, 10.046], [10.508, 2.271, 9.151], [7.132, 8.633, 4.214], [11.084, 8.953, 6.661], [8.967, 7.438, 5.662], [10.155, 4.505, 3.116], [7.531, 3.239, 2.617], [1.315, 6.665, 8.508], [2.674, 7.444, 5.603], [0.785, 0.816, 11.025], [3.502, 5.671, 6.896], [3.004, 2.356, 4.931], [3.945, 0.168, 0.847], [10.561, 8.255, 9.115], [10.441, 7.726, 0.48], [10.545, 2.795, 0.822], [4.814, 1.725, 2.967], [6.017, 8.856, 7.215], [4.024, 3.14, 7.657], [0.748, 0.25, 4.895], [4.579, 10.841, 9.077], [8.145, 2.583, 7.921], [7.879, 8.889, 1.186], [7.305, 6.337, 3.05], [1.21, 4.42, 6.969], [1.266, 1.145, 2.438], [1.624, 1.721, 7.372], [3.26, 10.542, 3.679], [4.607, 8.85, 5.2], [10.208, 5.496, 9.556], [4.213, 0.415, 6.424], [9.465, 11.177, 0.772], [9.703, 10.082, 4.536], [7.38, 11.063, 6.433], [6.712, 0.01, 1.384], [0.267, 10.091, 1.975], [0.791, 10.806, 8.808], [3.017, 1.506, 9.586], [5.227, 6.672, 8.354], [8.526, 3.55, 10.494], [1.626, 7.593, 0.06], [3.358, 4.875, 9.805], [5.631, 6.973, 1.087]], "Ta": [[7.14, 2.666, 9.572], [6.686, 8.029, 2.229], [1.034, 1.523, 9.216], [4.435, 7.461, 6.716]], "Ti": [[1.619, 6.174, 6.825], [4.214, 1.285, 7.982], [4.591, 1.441, 4.872], [1.489, 10.838, 3.357], [3.891, 1.762, 11.194], [2.235, 4.456, 11.216], [7.224, 1.69, 6.647]]}}, "structure_relaxed_by_dft": {"cubic_cell_side_angstrom": 11.242, "positions_angstrom": {"Ba": [[5.325, 4.331, 2.095]], "Nb": [[6.361, 9.786, 5.519], [0.475, 8.217, 1.771], [0.378, 5.624, 3.738], [4.524, 4.828, 8.441], [0.174, 6.904, 10.124], [8.987, 3.146, 3.686], [7.964, 10.526, 11.067], [10.446, 3.774, 10.438], [10.522, 8.426, 5.002], [7.602, 6.337, 4.9], [1.428, 2.868, 5.851], [5.135, 11.221, 2.267], [3.621, 7.5, 0.995], [10.512, 9.985, 8.294], [3.156, 8.465, 3.956], [10.967, 0.998, 1.35], [5.054, 9.138, 9.155], [10.13, 0.659, 5.183]], "O": [[1.204, 3.367, 9.962], [10.453, 7.505, 3.209], [2.96, 3.016, 0.876], [6.199, 4.247, 9.029], [3.526, 8.587, 7.891], [5.141, 9.217, 2.349], [3.312, 5.666, 0.92], [5.751, 11.099, 4.285], [9.916, 1.467, 3.155], [1.556, 4.419, 4.402], [4.12, 8.426, 10.674], [0.245, 6.534, 5.461], [2.525, 8.792, 1.989], [4.007, 7.064, 3.083], [5.931, 2.468, 5.564], [0.523, 5.152, 0.207], [5.984, 6.441, 5.749], [1.168, 8.949, 4.118], [10.022, 0.182, 6.965], [8.226, 4.612, 4.986], [7.471, 0.907, 10.331], [5.464, 2.501, 10.888], [1.402, 6.561, 2.529], [6.004, 1.559, 8.187], [9.124, 10.325, 9.474], [10.913, 2.605, 5.327], [8.52, 1.862, 5.2], [6.691, 9.38, 10.067], [10.489, 2.251, 9.203], [7.095, 8.615, 4.216], [11.077, 8.966, 6.688], [8.974, 7.457, 5.604], [10.22, 4.53, 3.122], [7.658, 3.219, 2.564], [1.316, 6.6, 8.531], [2.705, 7.397, 5.546], [0.82, 0.843, 11.071], [3.5, 5.675, 6.915], [2.989, 2.32, 4.944], [3.904, 0.166, 0.853], [10.652, 8.272, 9.152], [10.481, 7.746, 0.489], [10.566, 2.8, 0.854], [4.836, 1.75, 2.96], [5.993, 8.88, 7.223], [4.04, 3.138, 7.652], [0.765, 0.344, 4.95], [4.557, 10.85, 9.06], [8.156, 2.594, 7.927], [7.869, 8.89, 1.187], [7.254, 6.328, 3.034], [1.208, 4.378, 6.983], [1.279, 1.161, 2.466], [1.584, 1.722, 7.384], [3.262, 10.576, 3.672], [4.593, 8.881, 5.206], [10.207, 5.497, 9.606], [4.255, 0.417, 6.405], [9.482, 11.174, 0.768], [9.743, 10.103, 4.535], [7.384, 11.068, 6.426], [6.687, 0.012, 1.363], [0.273, 10.128, 2.016], [0.774, 10.827, 8.845], [3.014, 1.529, 9.568], [5.199, 6.694, 8.386], [8.509, 3.556, 10.528], [1.654, 7.579, 0.075], [3.365, 4.825, 9.824], [5.612, 6.98, 1.035]], "Ta": [[7.141, 2.65, 9.583], [6.647, 8.029, 2.213], [1.013, 1.524, 9.24], [4.412, 7.476, 6.718]], "Ti": [[1.616, 6.12, 6.833], [4.217, 1.286, 7.974], [4.611, 1.474, 4.86], [1.488, 10.885, 3.417], [3.875, 1.741, 11.183], [2.218, 4.434, 11.241], [7.233, 1.695, 6.657]]}}, "run_times": ["melt and quench on the learned potential PET-MAD-S 1.6 (with VASP's single points, to correct its pressure), 6 runs (98 to 102 atoms): 7,977 to 8,706 s each on 4 vCPUs (AMD EPYC, Intel Xeon).", "r²SCAN+rVV10 relaxation in VASP, 6 runs (98 to 102 atoms): 700 to 1,755 s each on 16 vCPUs (AMD EPYC, Intel Xeon).", "r²SCAN response to a field in VASP, 4 runs (98 to 102 atoms): 3,051 to 4,294 s each on 16 vCPUs (AMD EPYC, Intel Xeon).", "r²SCAN response to a field in VASP (again, by damped steps, as the Born charges had missed their sum rule), 3 runs (98 to 102 atoms): 3,084 to 6,692 s each on 16 vCPUs (AMD EPYC, Intel Xeon).", "r²SCAN+rVV10 force constants in VASP, 4 runs (98 to 102 atoms): 886 to 1,309 s each on 16 vCPUs (AMD EPYC, Intel Xeon).", "r²SCAN+rVV10 elastic constants in VASP, 4 runs (98 to 102 atoms): 1,253 to 4,883 s each on 16 vCPUs (AMD EPYC).", "HSE06 levels in VASP, 4 runs (98 to 102 atoms): 372 to 506 s each on 16 vCPUs (AMD EPYC, Intel Xeon).", "r²SCAN optical spectrum in VASP, 4 runs (98 to 102 atoms): 791 to 1,919 s each on 16 vCPUs (AMD EPYC, Intel Xeon).", "r²SCAN+rVV10 elastic constants in VASP, with no result, 2 runs: 1,712 to 2,892 s each on 16 vCPUs (AMD EPYC)."]}